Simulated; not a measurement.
{"formula": "Na4LiNi5O10", "space_group": "C2/m", "property": "magnetic ordering temperature, exchange couplings and magnons", "method": {"name": "r²SCAN+U (U = 2.4 eV on Ni) fit to collinear orders' energies, with a classical Monte Carlo", "program": "The DFT code and UppASD 6.0.2", "known_error": "On oxides and fluorides with a U it was mostly too low, and came within a quarter of the measured ordering temperature for 7 of 9 in our first test but only 1 of 11 in a second, where it gave 0.1 to 2 times the measured one, and it was far too high for a ferromagnetic iodide."}, "notes": ["The couplings are from the energies of collinear orders, with the relaxed crystal held. 24 runs were made, in cells of up to 40 atoms. The k-meshes have 48 to 96 points.", "The magnons are from linear spin-wave theory without anisotropy.", "The Curie–Weiss temperature is much rougher than an ordering temperature, and can have the wrong sign where couplings compete.", "A coupling's neighbours are the number of such pairs that an atom of its first site has, on average.", "With the same couplings, quantum spins S would have mean-field and Curie–Weiss temperatures (S + 1)/S times as large as these classical ones.", "With a U the couplings and magnons may still be too strong. Classical spins order too low, which can hide that in the temperature.", "An element's sites are numbered as they come in the structure.", "The remaining notes are on the crystal's structure and ground state.", "In our tests on oxides, the gap in r²SCAN with a U missed measured ones by 0.5 eV on average, and was about as often too wide as too narrow.", "r²SCAN+U can choose the wrong magnetic order, or give one to a crystal that really has none."], "caution": "Some of these results are doubtful; see the notes after them.", "structure": {"cell": {"a": 22.324, "b": 2.823, "c": 6.119, "beta": 95.9}, "sites": [["Na", "4i", 0.1994, 0, 0.5971], ["Na", "4i", 0.4013, 0, 0.2013], ["Li", "2a", 0, 0, 0], ["Ni", "2c", 0, 0, 0.5], ["Ni", "4i", 0.1994, 0, 0.0972], ["Ni", "4i", 0.4026, 0, 0.7056], ["O", "4i", 0.0959, 0, 0.5016], ["O", "4i", 0.098, 0, 0.0882], ["O", "4i", 0.297, 0, 0.1075], ["O", "4i", 0.3045, 0, 0.6987], ["O", "4i", 0.4973, 0, 0.7123]], "relaxed_in": "r²SCAN+U (U = 2.4 eV on Ni)", "starting_structure": "a calculated one from the Alexandria database"}, "values": {"neel_temperature_K": 28, "mean_field_temperature_K": 45, "curie_weiss_temperature_K": 11, "model_keeps_the_order": true, "magnon_bandwidth_meV": 49, "fastest_magnon_speed_km_per_s": 4.6, "slowest_magnon_speed_km_per_s": 2.1, "mean_spins_with_what_they_induce_μB": {"Ni1": 1.0, "Ni2": 1.0, "Ni3": 1.0}, "chief_couplings": [{"pair": "Ni1–Ni1", "distance_Å": 2.82, "neighbours": 2, "spins": "parallel", "J_meV": 1.22}, {"pair": "Ni2–Ni2", "distance_Å": 2.82, "neighbours": 2, "spins": "parallel", "J_meV": 2.01}, {"pair": "Ni2–Ni2", "distance_Å": 3.01, "neighbours": 2, "spins": "opposed", "J_meV": -1.16}, {"pair": "Ni3–Ni3", "distance_Å": 2.82, "neighbours": 2, "spins": "parallel", "J_meV": 4.05}, {"pair": "Ni3–Ni3", "distance_Å": 5.24, "neighbours": 1, "spins": "parallel", "J_meV": 1.52}, {"pair": "Ni3–Ni3", "distance_Å": 5.35, "neighbours": 1, "spins": "parallel", "J_meV": 0.61}, {"pair": "Ni3–Ni3", "distance_Å": 5.95, "neighbours": 2, "spins": "parallel", "J_meV": -0.49}, {"pair": "Ni1–Ni3", "distance_Å": 2.98, "neighbours": 4, "spins": "opposed", "J_meV": -0.93}, {"pair": "Ni1–Ni3", "distance_Å": 5.31, "neighbours": 4, "spins": "opposed", "J_meV": 0.07}, {"pair": "Ni2–Ni3", "distance_Å": 3.03, "neighbours": 2, "spins": "opposed", "J_meV": -1.04}, {"pair": "Ni2–Ni3", "distance_Å": 5.34, "neighbours": 1, "spins": "parallel", "J_meV": 0.2}, {"pair": "Ni2–Ni3", "distance_Å": 5.57, "neighbours": 1, "spins": "parallel", "J_meV": 0.15}, {"pair": "Ni1–Ni2", "distance_Å": 5.31, "neighbours": 2, "spins": "parallel", "J_meV": 0.74}, {"pair": "Ni1–Ni2", "distance_Å": 5.46, "neighbours": 2, "spins": "parallel", "J_meV": 0.33}]}, "ground_state": {"method": "r²SCAN+U", "program": "dft", "energy_above_hull_meV_per_atom": 13, "magnetic_order": "antiferromagnetic"}, "notes_on_the_results": {"notes": ["They are fitted to E = −Σ J e·e over pairs of unit vectors, so a positive J favours parallel spins. There are 16 couplings, out to 6.0 Å, which take in those of longer bonds. Of the couplings, 2 are too small to tell from none, and taken as none. The fit has no separate term for 6 bonds within that reach, the shortest at 4.98 Å, so their couplings are either missing or taken in by others. The model lacks a coupling between spins two steps apart along a row of neighbours, at 5.6 Å, which no order in a merely doubled cell can show. The fit misses the energies by 0.06 meV per spin, where those energies span 8.2 meV per spin.", "All of one atom's couplings add up to: Ni1 +8.03, Ni2 +9.85, Ni3 +13.4 meV. In such a sum each counts as positive where it favours this order. In the model, parallel spins lie 4.0 meV per spin above this order, with the structure held.", "In the model this order is stable against every small turn, so no spiral, canting or other order lies lower. But the coupling that the model lacks, two steps along a row, can turn such an order into a spiral, and usually lowers the ordering temperature. So a spiral isn't ruled out for the crystal."]}, "run_times": {"this_property": ["r²SCAN+U single point, 24 runs (spin-polarised): from 10 s (20 atoms, 96 k-points) to 2.4 min (40 atoms, 50 k-points) on 16 vCPUs (Intel Xeon), summing to 14 min.", "UppASD, classical Heisenberg Monte Carlo temperature scan with the model's ground state and spin waves (10 spins and 62 couplings per cell, supercells of some thousands of spins): 41 s on 16 vCPUs (AMD EPYC).", "Together these used 3.9 vCPU-hours."]}}